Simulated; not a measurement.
{"formula": "KCu2VBr8", "space_group": "P-1", "property": "electric field gradients and quadrupole couplings", "method": {"name": "r²SCAN+rVV10", "program": "dft", "known_error": "In our tests on 74 crystals, none a known magnet or with a U, 83 quadrupole couplings lay typically 10% from the measured ones, but small ones can be far off, and in four salts with nearly degenerate d orbitals Fe's Mössbauer splittings were mostly 1.6 to 3 times too large."}, "notes": ["The gradients are for atoms at rest. Vzz is the tensor's principal value of largest size. A coupling is the size of eQVzz/h, for the isotope's tabulated quadrupole moment Q (Stone, IAEA, INDC(NDS)-0833, 2021). A site's number counts its element's sites in the structure's order.", "The gradients are those of the magnetic state, whose order, uneven filling of the orbitals or slight distortion can give a site a gradient or an asymmetry that the structure's symmetry forbids. Where it makes a site's atoms differ, the largest is given. An NQR line leaves out the hyperfine field of that order, which would split it.", "The remaining notes are on the crystal's structure and ground state.", "r²SCAN binds monovalent Cu in halides too weakly against divalent Cu and the metal, by 0.3 to 0.5 eV for each Cu atom in our tests against measurement. So it makes the real CuCl, CuBr and CuI unstable, and halides with less Cu too stable.", "Without a U, the gap in r²SCAN+rVV10 of a compound with moments on an open d shell can be several times too narrow.", "r²SCAN+rVV10 can choose the wrong magnetic order, or give one to a crystal that really has none."], "caution": "Some of these results are doubtful; see the notes after them.", "structure": {"cell": {"a": 6.322, "b": 6.695, "c": 8.559, "alpha": 71.24, "beta": 80.27, "gamma": 83.26}, "sites": [["K", "1a", 0, 0, 0], ["Cu", "2i", 0.4665, 0.5284, 0.8105], ["V", "1g", 0, 0.5, 0.5], ["Br", "2i", 0.0798, 0.513, 0.7789], ["Br", "2i", 0.1545, 0.8345, 0.3668], ["Br", "2i", 0.3587, 0.3018, 0.4597], ["Br", "2i", 0.5004, 0.7764, 0.9565]], "relaxed_in": "r²SCAN+rVV10", "starting_structure": "a calculated one from the Alexandria database"}, "values": {"sites": {"K": {"Vzz_1e21_V_per_m2": -1.34, "asymmetry": 0.15, "isotope": "39K", "quadrupole_coupling_size_MHz": 1.96, "highest_NQR_line_MHz": 0.983}, "Cu": {"Vzz_1e21_V_per_m2": -6.96, "asymmetry": 0.44, "Vzz_axis": "at 70° to its shortest bond (to Br)", "isotope": "63Cu", "quadrupole_coupling_size_MHz": 37.0, "highest_NQR_line_MHz": 19.1}, "V": {"Vzz_1e21_V_per_m2": 5.28, "asymmetry": 0.42, "isotope": "51V", "quadrupole_coupling_size_MHz": 6.64, "highest_NQR_line_MHz": 1.4}, "Br1": {"Vzz_1e21_V_per_m2": 22.9, "asymmetry": 0.69, "isotope": "79Br", "quadrupole_coupling_size_MHz": 171, "highest_NQR_line_MHz": 92.0}, "Br2": {"Vzz_1e21_V_per_m2": 17.1, "asymmetry": 0.27, "isotope": "79Br", "quadrupole_coupling_size_MHz": 128, "highest_NQR_line_MHz": 64.6}, "Br3": {"Vzz_1e21_V_per_m2": -22.0, "asymmetry": 0.96, "isotope": "79Br", "quadrupole_coupling_size_MHz": 164, "highest_NQR_line_MHz": 93.9}, "Br4": {"Vzz_1e21_V_per_m2": -21.6, "asymmetry": 0.87, "isotope": "79Br", "quadrupole_coupling_size_MHz": 162, "highest_NQR_line_MHz": 90.5}}}, "ground_state": {"method": "r²SCAN+rVV10", "program": "dft", "energy_above_hull_meV_per_atom": 64, "magnetic_order": "antiferromagnetic"}, "notes_on_the_results": {"notes": ["By Löwdin's projections, Cu's d orbitals hold 9.65 electrons, and dxy + dx²−y² − (dxz + dyz)/2 − dz² is −0.25, with z along the axis of Vzz. These counts move charge from anions to cations, so they compare only between sites with like neighbours, and to about 0.03 electron. A positive imbalance makes Vzz more positive, but uneven p orbitals, which aren't counted, often outweigh it.", "Where the asymmetry is near 1, Vzz's sign and axis say little."]}, "run_times": {"this_property": ["r²SCAN+rVV10 single point with electric field gradients (24 atoms, 144 k-points, spin-polarised): 1.8 min on 16 vCPUs (AMD EPYC).", "r²SCAN+rVV10 single point (24 atoms, 144 k-points, spin-polarised): 4.7 min on 16 vCPUs (Intel Xeon).", "Together these used 1.7 vCPU-hours."]}}